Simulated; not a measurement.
{"formula": "YB3O6", "space_group": "Pca2_1", "property": "refractive index and optical absorption", "method": {"name": "r²SCAN by independent particles, moved to HSE06's gap, without excitons, local fields, phonons or spin–orbit coupling", "program": "dft", "known_error": "In our tests on 54 crystals with direct gaps over 1.2 eV, it missed the refractive index measured below the gap by 3% on average, while Abbe numbers were about a quarter too high, and absorption near the edge was often only half the measured."}, "notes": ["The onsets share the error of HSE06's gap. In our tests on 19 crystals other than halides to which it gave over 6 eV, HSE06 missed the measured gap, mostly an edge of absorption, by 0.65 eV on average, and was usually too narrow.", "Coordinates of k are in the reciprocal axes of the conventional cell.", "The remaining notes are on the crystal's structure and ground state.", "The gap in r²SCAN is typically 20 to 30% too narrow, by our tests."], "structure": {"cell": {"a": 18.208, "b": 4.387, "c": 4.231}, "sites": [["Y", "4a", 0.1646, 0.1899, 0], ["B", "4a", 0.0014, 0.8239, 0.0903], ["B", "4a", 0.074, 0.6722, 0.5634], ["B", "4a", 0.2126, 0.6505, 0.5191], ["O", "4a", 0.0152, 0.8651, 0.7316], ["O", "4a", 0.0629, 0.3557, 0.651], ["O", "4a", 0.069, 0.7278, 0.2263], ["O", "4a", 0.1458, 0.771, 0.6703], ["O", "4a", 0.2093, 0.3216, 0.5137], ["O", "4a", 0.2224, 0.7623, 0.1973]], "relaxed_in": "r²SCAN", "starting_structure": "a calculated one from the Alexandria database"}, "values": {"refractive_index_at_long_wavelengths": 1.79, "electronic_permittivity": 3.19, "refractive_index_at_589_nm": 1.8, "refractive_index_at_589_nm_by_polarisation": {"along a": 1.8, "along b": 1.79, "along c": 1.81}, "birefringence_at_long_wavelengths": 0.019, "birefringence_at_589_nm": 0.02, "abbe_number": 76, "onset_of_direct_absorption_at_1_per_μm_eV": 7.39, "onset_above_band_gap_eV": 0.17, "onset_of_direct_absorption_at_10_per_μm_eV": 7.69, "direct_absorption_at_589_nm_per_μm": 0, "efficiency_of_an_ideal_solar_cell_0.5_μm_thick_by_direct_absorption_percent": 0.0}, "ground_state": {"method": "r²SCAN", "program": "dft", "energy_above_hull_meV_per_atom": 18, "magnetic_order": "none"}, "notes_on_the_results": {"notes": ["Every transition is moved up by 1.25 eV, which makes the least direct gap 7.38 eV, as in HSE06. The band gap in HSE06 is 7.22 eV, and without phonons nothing is absorbed between the two.", "The transition across r²SCAN's least direct gap, at a point near k = (0.33, 0.27, 0.04), is weak: its Kane energy 2|p|²/m is 0.08 eV, as a mean over polarisations (0.14 along a, 0.07 along b and 0.03 along c). That is summed over the 2 transitions within about 0.03 eV of the lowest. The first transition at that point whose mean Kane energy is 1 eV or more lies 1.46 eV higher.", "The polarisations' onsets lie close together: their spread, from where one reaches 1 per μm to where all do, is 0.06 eV.", "Up to 14 eV, the mean ε₂, smoothed by 0.1 eV, has a peak of 3.4 at 9.1 eV.", "The remaining notes are on the crystal's structure and ground state.", "The crystal lies 18 meV per atom above another structure of this formula, one built by analogy in space group Pbcn."]}, "run_times": {"this_property": ["HSE06 single point with band energies (40 atoms, 18 k-points, bands at 8 k-points): 38 s on 16 vCPUs (AMD EPYC).", "r²SCAN single point with independent-particle optics (40 atoms, 50 k-points, 226 bands, k·p interpolation between the k-points): 2.4 min on 4 vCPUs (AMD EPYC).", "r²SCAN single point with independent-particle optics (40 atoms, 50 k-points, 1 k-point for the optics, 86 empty bands): 60 s on 4 vCPUs (AMD EPYC).", "Together these used 24 vCPU-minutes."]}}